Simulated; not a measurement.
{"formula": "Ge3O4", "space_group": "P4_2/mbc", "property": "point defect", "of": {"defect": "S on O's site", "site": ["O", "8g", 0.3317, 0.8317, 0.25]}, "method": {"name": "r²SCAN supercell at one k-point, searched from several starting structures in PBEsol, relaxed in VASP, given its energies by single points in our DFT code, corrected for its size, and set against HSE06's band edges", "program": "VASP 6.6.1 for the supercells' structures, with our DFT code for their energies, our DFT code for the band edges and the permittivity, and pydefect 0.10.1 for the correction", "known_error": "This sort of defect wasn't checked systematically, but donors' levels deeper than 0.1 eV were 0.4 eV from measured ones on average, and anion vacancies' 0.6 eV, and localised holes were up to 0.8 eV too deep; formation energies were 0.5 eV off for Schottky and Frenkel pairs, nearly all in halides, and a like calculation of neutral oxygen vacancies was 0.8 eV off. All those tests but the oxygen vacancies' had VASP's energies for the supercells, and not our DFT code's. The cells weren't relaxed again in our DFT code, which would usually change the energies only slightly."}, "notes": ["An electron that might trap itself beside it wasn't sought. Only the nearest neighbours are listed, so longer bonds may be left out. HSE06 often makes so wide a gap too narrow, by a few tenths of an eV or, in the widest, by over 2 eV, so levels may lie further from one edge or both than is given, and one just inside the true gap may be missed. The edges' error also passes into the formation energies of charged states, and of those with a shallow or localised carrier.", "The remaining notes are on the crystal's structure and ground state.", "The gap in r²SCAN is typically 20 to 30% too narrow, by our tests."], "caution": "Some of these results are doubtful; see the notes after them.", "structure": {"cell": {"a": 8.042, "c": 5.641}, "sites": [["Ge", "4d", 0, 0.5, 0.25], ["Ge", "8h", 0.148, 0.1674, 0], ["O", "8g", 0.3317, 0.8317, 0.25], ["O", "8h", 0.1023, 0.6203, 0]], "relaxed_in": "r²SCAN", "starting_structure": "a guess, made by putting other elements into another crystal's structure, and relaxing or resizing it with learned potentials"}, "values": {"host_band_gap_eV": 3.18, "stable_charges": [1, 0, -1, -2], "further_charges_may_be_stable": true, "transition_levels": [{"charges": "+1/0", "above_valence_band_eV": 0.5, "below_conduction_band_eV": 2.68, "kind": "hole localised at the defect"}, {"charges": "0/-1", "above_valence_band_eV": null, "below_conduction_band_eV": null}, {"charges": "-1/-2", "above_valence_band_eV": null, "below_conduction_band_eV": null}], "formation_energy_with_fermi_level_at_valence_band_top_eV": {"+1": 0.75, "0": 1.25, "-1": null, "-2": 7.03}, "formation_energy_with_fermi_level_in_mid_gap_eV": 1.25, "growth_for_these_energies": {"favours_the_defect": "most", "chemical_potentials_from_elements_at_0_K_eV": {"S": -0.6, "O": -2.73}, "in_equilibrium_with": ["the phases into which the crystal would decompose, in its place", "solid GeO₂ from the Materials Project", "solid GeS₂ from the Materials Project"]}, "unpaired_electrons": {"+1": 1, "0": 0, "-1": 1, "-2": 0}}, "ground_state": {"method": "r²SCAN", "program": "our DFT code", "energy_above_hull_meV_per_atom": 100, "magnetic_order": "none"}, "notes_on_the_results": {"notes": ["Charges from +2 to −2 were calculated, in a supercell of 56 atoms whose images lie 9.8 Å apart. There, at one mean-value k-point, away from Γ, VASP relaxed 19 defect structures with PBEsol, and then, with r²SCAN, the best at each charge that the defect held. A relaxation stops, often at its first step in the second functional, once it is predicted to gain under 4 meV more in the first or 8 meV in the second, and that gain is counted. One that runs out of steps may have up to 50 meV left. The size correction (after Kumagai and Oba) uses a static permittivity of 12.1 to 15.7 by axis. Of two sites it is on the one that is lowest at a charge of 0, by 0.22 eV in PBEsol. Its other charges were started only there, and on another site its levels may differ.", "Aligned by the mean electrostatic potential, HSE06's valence-band top lies 0.34 eV below r²SCAN's, and its conduction-band bottom 0.37 eV above r²SCAN's, whose gap is 2.47 eV with the supercell's settings. Unless it is said below, a deep level stays put while those edges move, so its depth changes by that edge's shift.", "The formation energies and levels are from single points in our DFT code with r²SCAN, at the same k-point, on the structures that VASP relaxed: the perfect cell's and the defect's at charges of 0, −1 and −2, and also as the trapped hole distorts it. The elements' energies are our DFT code's too, as the chemical potentials are. The structures, the spins, the orbitals that decide which states count and the relaxation that follows a capture are VASP's. So are r²SCAN's own gap and band edges above, and the energy by which the perfect crystal traps a carrier, which therefore compares only roughly with the energies here.", "At the level (+1/0) the hole is localised on a single Ge (one with 3 O neighbours). Its energy is taken from the orbital that it empties, in the distorted cell with that orbital filled, since r²SCAN would spread it out, and moves with the valence-band top from r²SCAN to HSE06. In our tests holes that spread this far over their neighbours came out 0.2 to 0.3 eV too deep in a cell of the usual size. It isn't clear whether one of its orbitals shifts with a band edge from r²SCAN to HSE06, which leaves its level (−1/−2) unsettled.", "At a charge of 0, it has 3 Ge at 2.24 to 2.33 Å, where O had 3 Ge at 1.91 to 1.94 Å, and lies 0.5 Å off the site. At a charge of −1, with one unpaired electron, it has 3 Ge at 2.25 to 2.50 Å, where O had 3 Ge at 1.91 to 1.94 Å, and lies 0.6 Å off the site. At a charge of −2, it has 3 Ge at 2.26 to 2.71 Å, where O had 3 Ge at 1.91 to 1.94 Å, and lies 0.6 Å off the site. At a charge of +1 the defect has the localised hole. 41% of its orbital is on one Ge, with 12% on one S and 19% in all on two O nearby. The Ge's 3 bonds to O, of 1.95 to 2.07 Å, shorten by between 0.08 and 0.17 Å. The Ge moves 0.21 Å relative to those neighbours. Farther out, one S at 3.04 Å moves most, by 0.31 Å inwards.", "These energies put the crystal 100 meV per atom above its competing phases of other formulas, so it is taken as level with them, which narrows the chemical potentials' range or fixes them.", "The following capture's numbers are only for information, and aren't settled, since the carrier is loosely trapped, and in GaN such a one's emission came out 0.8 eV too low. At a charge of +1 the defect can capture an electron from the conduction-band bottom, which frees 2.68 eV. The atoms then move, by 3.2 amu^½ Å in mass-weighted distance, and give 0.88 eV to phonons, so the emission peaks at 1.80 eV. Of that relaxation, 0.28 eV is the correction for the cell's size, mostly for the ions' polarisation beyond it. The motion and its forces are only those within the cell. By the forces that set off that motion, the phonons' mean energy is 57 meV, and so the Huang–Rhys factor is 16. That makes the band 0.53 eV wide at half its height in the cold, and 0.59 eV at 300 K. The two states' parabolas cross 0.92 eV up, which is the classical barrier to capture without light. Any error in HSE06's gap passes into these energies.", "By this method a hole also traps itself in the perfect crystal, by perhaps 0.22 eV, so no more than the rest of its depth binds it to the defect.", "These numbers aren't settled, and are only for information. With the Fermi level at the valence-band top, the formation energy came out at 4.12 eV at a charge of −1. Counted from the valence-band top, the runs put the level (0/−1) at 2.88 eV and the level (−1/−2) at 2.90 eV.", "O₂ is taken as no richer than at 1000 K and 1 bar, and all else is at 0 K. No growth is in equilibrium with so unstable a crystal. Its own atoms' chemical potentials are on average 0.10 eV higher than those that are used, and one element's may be many times that, which would shift the formation energies, but not the levels. The supercell's shape and volume were held, and the strain around this S reaches its images, so the formation energies may be too high or too low.", "The remaining notes are on the crystal's structure and ground state.", "The crystal's relaxation began in space group Pbam with 28 atoms in the primitive cell, and ended within 0.03 Å of the higher symmetry of space group P4_2/mbc.", "Learned potentials relaxed some other structures of this formula and put them higher, and DFT didn't calculate them, so one may still be lower."]}, "run_times": {"this_property": ["Our DFT code, r²SCAN single point (28 atoms, 24 k-points): 12 s on 4 vCPUs (Intel Xeon).", "Our DFT code, HSE06 single point with band energies (28 atoms, 36 k-points, bands at 1 k-point): 1.7 min on 16 vCPUs (Intel Xeon).", "Our DFT code, r²SCAN single point with band energies (28 atoms, 54 k-points, bands at 4 k-points): 13 s on 4 vCPUs (Intel Xeon).", "Our DFT code, r²SCAN DFPT Γ-point phonons, permittivity and Born charges with their ground state (28 atoms, 48 k-points, further k-points of its own for the field's response): 97 s on 16 vCPUs (AMD EPYC).", "pydefect, finite-size charge corrections, 24 runs: 1 to 5 s each on 4 vCPUs (AMD EPYC), summing to 63 s.", "Our DFT code, r²SCAN single point, 5 runs (56 atoms, 1 k-point): from 17 s to 39 s (spin-polarised, charged cell) on 4 vCPUs (Intel Xeon), summing to 2.0 min.", "Our DFT code, r²SCAN single point with band energies (28 atoms, 54 k-points, bands at 12 k-points): 34 s on 4 vCPUs (Intel Xeon).", "Its runs, timed or not, include those on the perfect crystal, and any on an element, but not those behind its hull of competing phases."]}}